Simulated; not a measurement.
{"formula": "Zr4SnSb7", "space_group": "Pm", "property": "electric field gradients and quadrupole couplings", "method": {"name": "r²SCAN", "program": "dft", "known_error": "In our tests on 74 crystals, 83 quadrupole couplings of various elements lay typically 10% from the measured ones, and within 25% four times in five, though small ones can be far off."}, "notes": ["The gradients are for atoms at rest. Vzz is the tensor's principal value of largest size. A coupling is the size of eQVzz/h, for the isotope's tabulated quadrupole moment Q (Stone, IAEA, INDC(NDS)-0833, 2021). A site's number counts its element's sites in the structure's order.", "Spin–orbit coupling is left out, which can move the gradients at and beside Sn and Sb. In our tests it moved some heavy elements' by next to nothing, and Bi's in Bi₂Se₃ by over half."], "caution": "Some of these results are doubtful; see the notes after them.", "values": {"sites": {"Zr1": {"Vzz_1e21_V_per_m2": -3.34, "asymmetry": 0.05, "isotope": "91Zr", "quadrupole_coupling_size_MHz": 14.2, "highest_NQR_line_MHz": 4.27}, "Zr2": {"Vzz_1e21_V_per_m2": -4.57, "asymmetry": 0.13, "isotope": "91Zr", "quadrupole_coupling_size_MHz": 19.4, "highest_NQR_line_MHz": 5.81}, "Zr3": {"Vzz_1e21_V_per_m2": -3.24, "asymmetry": 0.27, "isotope": "91Zr", "quadrupole_coupling_size_MHz": 13.8, "highest_NQR_line_MHz": 4.08}, "Zr4": {"Vzz_1e21_V_per_m2": -3.11, "asymmetry": 0.71, "isotope": "91Zr", "quadrupole_coupling_size_MHz": 13.2, "highest_NQR_line_MHz": 3.67}, "Sn": {"Vzz_1e21_V_per_m2": -26.8, "asymmetry": 0.02}, "Sb1": {"Vzz_1e21_V_per_m2": 10.7, "asymmetry": 0.58, "Vzz_axis": "at 52° to its shortest bond (to Zr)", "isotope": "121Sb", "quadrupole_coupling_size_MHz": 141, "highest_NQR_line_MHz": 40.0}, "Sb2": {"Vzz_1e21_V_per_m2": 10.3, "asymmetry": 0.44, "Vzz_axis": "at 50° to its shortest bond (to Zr)", "isotope": "121Sb", "quadrupole_coupling_size_MHz": 135, "highest_NQR_line_MHz": 39.0}, "Sb3": {"Vzz_1e21_V_per_m2": -30.8, "asymmetry": 0.21, "Vzz_axis": "at 88° to its shortest bond (to Sb)", "isotope": "121Sb", "quadrupole_coupling_size_MHz": 404, "highest_NQR_line_MHz": 120}, "Sb4": {"Vzz_1e21_V_per_m2": -23.0, "asymmetry": 0.22, "Vzz_axis": "at 89° to its shortest bond (to Sn)", "isotope": "121Sb", "quadrupole_coupling_size_MHz": 302, "highest_NQR_line_MHz": 89.8}, "Sb5": {"Vzz_1e21_V_per_m2": 12.4, "asymmetry": 0.45, "Vzz_axis": "at 56° to its shortest bond (to Zr)", "isotope": "121Sb", "quadrupole_coupling_size_MHz": 163, "highest_NQR_line_MHz": 47.2}, "Sb6": {"Vzz_1e21_V_per_m2": -31.1, "asymmetry": 0.2, "Vzz_axis": "at 87° to its shortest bond (to Sb)", "isotope": "121Sb", "quadrupole_coupling_size_MHz": 408, "highest_NQR_line_MHz": 122}, "Sb7": {"Vzz_1e21_V_per_m2": 9.45, "asymmetry": 0.67, "Vzz_axis": "at 89° to its shortest bond (to Zr)", "isotope": "121Sb", "quadrupole_coupling_size_MHz": 124, "highest_NQR_line_MHz": 34.7}}}, "structure": {"cell": {"a": 7.401, "b": 4.017, "c": 9.76, "beta": 90}, "sites": [["Zr", "1a", 0, 0, 0], ["Zr", "1a", 0.5003, 0, 0.1807], ["Zr", "1b", 0.0231, 0.5, 0.5035], ["Zr", "1b", 0.5246, 0.5, 0.6759], ["Sn", "1a", 0.3967, 0, 0.8869], ["Sb", "1a", 0.3326, 0, 0.4891], ["Sb", "1a", 0.8332, 0, 0.6922], ["Sb", "1a", 0.8952, 0, 0.2949], ["Sb", "1b", 0.139, 0.5, 0.7969], ["Sb", "1b", 0.1911, 0.5, 0.1892], ["Sb", "1b", 0.6317, 0.5, 0.3854], ["Sb", "1b", 0.6846, 0.5, 0.9878]], "relaxed_in": "r²SCAN", "starting_structure": "a guess, made by putting other elements into another crystal's structure, and relaxing or resizing it with learned potentials"}, "ground_state": {"method": "r²SCAN", "program": "dft", "energy_above_hull_meV_per_atom": 0, "magnetic_order": "none"}, "notes_on_the_results": {"notes": ["By Löwdin's projections, Sb3's p orbital along the axis of Vzz holds 1.32 electrons, and the two across it 1.01 each on average; Sb4's p orbital along the axis of Vzz holds 1.31 electrons, and the two across it 1.05 each on average; Sb6's p orbital along the axis of Vzz holds 1.32 electrons, and the two across it 1.02 each on average. These counts move charge from anions to cations, so they compare only between sites with like neighbours, and to about 0.03 electron. In our tests such counts followed large changes of a gradient, but not always those of about 10%.", "At Zr1, Zr2, Zr3, Zr4 and Sn, a coarser mesh of k-points may change the gradient by up to a quarter, or by 0.04 × 10²¹ V/m² where it is small."]}, "run_times": {"this_property": ["r²SCAN single point with electric field gradients, 2 runs (12 atoms): 20 s (288 k-points) and 43 s (660 k-points) on 16 vCPUs (AMD EPYC).", "r²SCAN single point (12 atoms, 288 k-points): 38 s on 16 vCPUs (AMD EPYC).", "Together these used 27 vCPU-minutes."]}}